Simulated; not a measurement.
{"formula": "VO(S2O7)(SO4)", "space_group": "P-1", "property": "magnetic ground state among collinear orders", "method": {"name": "r²SCAN+rVV10", "program": "dft", "known_error": "On insulators without a U in our tests, it told rightly whether a magnet has a net moment or is an antiferromagnet in 124 of 135, missed measured ordered moments by 0.4 μB on average, and gave an order to 9 of 22 that really have none. Its competing phases and elements may have used any of our builds. Put on one zero, their energies agreed within 0.13 meV per atom in nine of ten, but about one magnetic run in fifty ended in another state."}, "notes": ["The moments are spins alone, and a site's is that within a sphere whose radius is about 0.4 of its atom's shortest bond.", "A label such as O1 counts that element's sites, in the structure's order.", "By the formula's charges, its anions' p bands have holes, which r²SCAN+rVV10 tends to spread too far. A real crystal would probably trap those, on single anions or between two, and so have a wider gap."], "caution": "Some of these results are doubtful; see the notes after them.", "values": {"magnetic_order": "ferromagnetic", "kind_of_order_is_decided_in_this_method": false, "net_moment_μB_per_formula_unit": 1.0, "magnetisation_T": 0.058, "site_moments_μB": {"O1": 0.14, "O7": 0.19, "O8": 0.08, "O9": 0.28, "O10": 0.06}}, "structure": {"cell": {"a": 5.075, "b": 8.559, "c": 9.418, "alpha": 83.07, "beta": 82.68, "gamma": 87.74}, "sites": [["V", "2i", 0.2384, 0.2739, 0.194], ["S", "2i", 0.1492, 0.2106, 0.7387], ["S", "2i", 0.2258, 0.6936, 0.0361], ["S", "2i", 0.305, 0.7132, 0.6111], ["O", "2i", 0.1091, 0.2058, 0.5924], ["O", "2i", -0.017, 0.244, 0.051], ["O", "2i", 0.0465, 0.6439, 0.6956], ["O", "2i", 0.1687, 0.7737, 0.1797], ["O", "2i", 0.2308, 0.5258, 0.0691], ["O", "2i", 0.2345, 0.1002, 0.2612], ["O", "2i", 0.2779, 0.3447, 0.7747], ["O", "2i", 0.2962, 0.8817, 0.5995], ["O", "2i", 0.2525, 0.0645, 0.8092], ["O", "2i", 0.362, 0.6386, 0.483], ["O", "2i", 0.4839, 0.7595, 0.9755], ["O", "2i", 0.4948, 0.3526, 0.2824]], "relaxed_in": "r²SCAN+rVV10", "starting_structure": "a calculated one from the Alexandria database"}, "ground_state": {"method": "r²SCAN+rVV10", "program": "dft", "energy_above_hull_meV_per_atom": 50}, "notes_on_the_results": {"notes": ["The crystal's relaxation moved far from the starting structure.", "The magnetic order is undecided, since the lowest states are too close to rank with confidence. One of them has opposed spins and no net moment, and the values are for another.", "This is the lowest state found from 38 collinear starts. With the full k-points, and relaxed only where that promised a gain, the best other state, in which the share of pairs that are opposed is none of O9–O9 at 4.20 Å, all at 4.64 Å and none of O7–O7 at 5.67 Å, lies within 0.1 meV per magnetic atom of it. The gap depends on the order: in r²SCAN+rVV10 and on the same k-points, another state, with opposed spins and no net moment, has a gap that is 0.06 eV wider. The atoms that count as magnetic here are 1/4 of the O."]}}